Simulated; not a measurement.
{"formula": "AsSe6IF6", "space_group": "P2/c", "property": "effective masses", "method": {"name": "r²SCAN+rVV10 without spin–orbit coupling or phonons, as the bare bands' conductivity masses, averaged over each edge's carriers at 300 K", "program": "The DFT code and BoltzTraP2 26.3.1", "known_error": "We have no test on bands as narrow as its holes', whose masses depend strongly on the functional, and whose real carriers often hop as small polarons, while in our tests the electrons' masses of 12 semiconductors were 8% off HSE06's."}, "notes": ["A carrier's mass is the harmonic mean over directions.", "The distance to the next band is the least at one k-point, among the states within 0.1 eV of the edge.", "Coordinates of k are in the reciprocal axes of the conventional cell.", "The remaining notes are on the crystal's structure and ground state.", "The gap of a halide in r²SCAN+rVV10 is typically 25 to 35% too narrow, by our tests."], "caution": "Some of these results are doubtful; see the notes after them.", "values": {"electron_mass_mₑ": 1.2, "electron_masses_by_direction_mₑ": {"along c": 0.45, "along b": 4.6, "normal to the bc plane": 7.9}, "electron_density_of_states_mass_mₑ": 2.8, "effective_density_of_conduction_states_at_300_K_per_cm3": 1.2e+20, "conduction_bottom_at": "near k = (0.36, 0.49, 0)", "distance_to_the_next_conduction_band_eV": 0.25, "hole_mass_mₑ": 3.6, "hole_masses_by_direction_mₑ": {"at 2° from c": 2.0, "along b": 4.3, "at 2° from the normal to the bc plane": 11}, "hole_density_of_states_mass_mₑ": 5.6, "effective_density_of_valence_states_at_300_K_per_cm3": 3.3e+20, "valence_top_at": "near k = (0.33, 0, −0.33)", "distance_to_the_next_valence_band_eV": 0.0}, "structure": {"cell": {"a": 8.993, "b": 6.889, "c": 11.543, "beta": 120.6}, "sites": [["As", "2a", 0, 0, 0], ["Se", "4g", 0.2277, 0.4255, 0.3794], ["Se", "4g", 0.3247, 0.2491, 0.8862], ["Se", "4g", 0.442, 0.236, 0.3843], ["I", "2f", 0.5, 0.7304, 0.25], ["F", "4g", 0.0597, 0.2185, 0.5884], ["F", "4g", 0.0641, 0.0869, 0.3909], ["F", "4g", 0.2068, 0.094, 0.1049]], "relaxed_in": "r²SCAN+rVV10", "starting_structure": "a measured one from the Crystallography Open Database"}, "ground_state": {"method": "r²SCAN+rVV10", "program": "dft", "energy_above_hull_meV_per_atom": 0, "magnetic_order": "none"}, "notes_on_the_results": {"notes": ["HSE06 puts the conduction bottom at zone-boundary point k = (0.5, 0.5, 0), so the electrons' masses may differ from these."]}, "run_times": {"this_property": ["r²SCAN+rVV10 single point with band energies, 7 runs (28 atoms, 18 k-points): from 10 s (bands at 2 k-points) to 70 s (bands at 320 k-points) on 16 vCPUs (AMD EPYC), summing to 4.9 min.", "BoltzTraP2, band interpolation and Boltzmann transport (28 atoms, 8 bands, 489 irreducible k-points): 13 s on 4 vCPUs (Intel Xeon).", "Together these used 80 vCPU-minutes."]}}